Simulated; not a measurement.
{"formula": "CsRh5Se8", "space_group": "C2/m", "property": "refractive index and optical absorption", "method": {"name": "r²SCAN by independent particles, moved to HSE06's gap, without excitons, local fields, phonons or spin–orbit coupling", "program": "dft", "known_error": "In our tests on 54 crystals with direct gaps over 1.2 eV, it missed the refractive index measured below the gap by 3% on average, while Abbe numbers were about a quarter too high, and absorption near the edge was often only half the measured."}, "notes": ["The onsets share the error of HSE06's gap. In our tests on 13 compounds of Ru, Rh or Os without moments, to which it gave under 2.3 eV, HSE06's gap was always wider than the measured one, by 0.35 eV on average.", "Coordinates of k are in the reciprocal axes of the conventional cell."], "caution": "The crystal's structure or ground state is in some doubt; see the notes after the results.", "values": {"refractive_index_at_long_wavelengths": 4.11, "electronic_permittivity": 16.9, "refractive_index_at_589_nm": 4.37, "refractive_index_at_589_nm_by_polarisation": {"at 13° from c": 3.8, "along b": 4.22, "at 28° from a": 5.07}, "birefringence_at_long_wavelengths": 0.415, "birefringence_at_589_nm": 1.267, "abbe_number": null, "onset_of_direct_absorption_at_1_per_μm_eV": 1.31, "onset_above_band_gap_eV": 0.49, "onset_of_direct_absorption_at_10_per_μm_eV": 1.39, "direct_absorption_at_589_nm_per_μm": 61, "efficiency_of_an_ideal_solar_cell_0.5_μm_thick_by_direct_absorption_percent": 17.1}, "structure": {"cell": {"a": 19.11, "b": 3.706, "c": 8.958, "beta": 105.13}, "sites": [["Cs", "2a", 0, 0, 0], ["Rh", "2d", 0, 0.5, 0.5], ["Rh", "4i", 0.1603, 0, 0.4777], ["Rh", "4i", 0.2031, 0, 0.8276], ["Se", "4i", 0.0759, 0, 0.6407], ["Se", "4i", 0.2619, 0, 0.3452], ["Se", "4i", 0.3231, 0, 0.0131], ["Se", "4i", 0.411, 0, 0.6629]], "relaxed_in": "r²SCAN", "starting_structure": "a calculated one from the Alexandria database"}, "ground_state": {"method": "r²SCAN", "program": "dft", "energy_above_hull_meV_per_atom": 0, "magnetic_order": "none"}, "notes_on_the_results": {"notes": ["Every transition is moved up by 0.56 eV, which makes the least direct gap 1.29 eV, as in HSE06. The band gap in HSE06 is 0.81 eV, and without phonons nothing is absorbed between the two.", "The transition across r²SCAN's least direct gap, at a point near k = (1.07, 0.03, −0.46), is weak: its Kane energy 2|p|²/m is 0.04 eV, as a mean over polarisations. The first transition at that point whose mean Kane energy is 1 eV or more lies 0.84 eV higher.", "The polarisations' onsets lie close together: their spread, from where one reaches 1 per μm to where all do, is 0.03 eV.", "Up to 8 eV, the mean ε₂, smoothed by 0.1 eV, has a peak of 24 at 2.0 eV.", "Light of 589 nm lies above the direct gap, so the index there is the real part of a complex one, which we haven't tested and which can change fast with the wavelength. The mean index doesn't rise from 656 nm to 486, where it is 4.95 and 3.26, so it has no Abbe number.", "Sunlight (AM1.5G) offers 53.7 mA/cm² above the band gap of 0.81 eV, of which a film 500 nm thick on a mirror, with no reflection at its front, absorbs 35.8 by direct transitions. With only the radiative loss of a perfect absorber with that gap, a film's efficiency would be 17.1%. With so indirect a gap a real film also absorbs with a phonon's help, as silicon does, and could be far more efficient.", "The remaining notes are on the crystal's structure and ground state.", "In r²SCAN, a gap as narrow as this crystal's is often half the real one, or less."]}, "run_times": {"this_property": ["HSE06 single point with band energies (14 atoms, 60 k-points, bands at 10 k-points): 74 s on 16 vCPUs (Intel Xeon).", "HSE06 single point (14 atoms, 60 k-points): 57 s on 16 vCPUs (Intel Xeon).", "r²SCAN single point with independent-particle optics (14 atoms, 120 k-points, 60-point k-mesh for the optics, 194 bands, k·p interpolation between the k-points): 4.8 min on 4 vCPUs (Intel Xeon).", "r²SCAN single point with independent-particle optics (14 atoms, 120 k-points, 1 k-point for the optics, 46 empty bands): 2.2 min on 4 vCPUs (Intel Xeon).", "Together these used 63 vCPU-minutes."]}}